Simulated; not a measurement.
{"material": "amorphous SiO₂/largely crystalline HfO₂ with an oxide layer of 75% Pm and 25% Lu", "family": "dipole layers between amorphous silica and largely crystalline hafnia", "design": {"dopant": "Pm", "codopant": "Lu", "share": 25}, "added_cations_1e14_per_cm2": {"Lu": 1.81, "Pm": 5.44}, "method": "Learned potentials made this structure. NEP89 quenched the two films, and PET-MAD relaxed them, and then, with every mass set to 25 u, melted the middle of the stack at 5000 K, held it at 3200 K for 4.5 ps, cooled it to 1400 K in 9 ps and then to 100 K, and relaxed it. r²SCAN in our DFT code at 500 eV (PAW, Γ point, dipole correction) then relaxed it for up to 12 steps, towards 0.12 eV/Å. Atoms tagged 0 stayed where the potentials put them, and those tagged 2 moved as one body. The undoped stacks' and crystalline oxides' values were calculated beforehand in our DFT code, with the same PAW files. A threshold shift is the vacuum step of a blank, which is the same stack with a layer of HfO₂, less this stack's. The learned potential is poor for open 4f shells, so it melted La in place of Pm, and only the DFT relaxation tells the two apart. There Pm is trivalent, with its 4f electrons held in the core, so their levels are left out of the gap.", "check_against_measurements": "This method missed its check: for six elements, differences between mean shifts were 0.32 V off, where 0.25 was allowed and predicting no change gives 0.44. That supports a large change's direction, and not its size. The other quantities are unchecked. No measured shift was compared for Lu. No measured shift was compared for Pm.", "limits": "There is no silicon channel, gate metal or fixed charge, and the layer was put at the interface by hand. The potentials have no explicit long-range electrostatics. PET-MAD's energies favour large dipoles more than r²SCAN's do, so it probably exaggerates differences between layers. The slab's free faces can set its gap. The melt's height is fixed by an assumed volume for each oxide, which the added thickness mostly repeats.", "note": "This is one small glass. Its step scatters from glass to glass by 0.6 to 1.2 V, depending on the layer, so only the mean of many is a prediction. A state's shares are as our DFT code divides it among the atoms, and another division would give other shares.", "caution": "Some of these results are doubtful; see the notes after them.", "zero_of_the_shifts": "The blank only adds HfO₂ to HfO₂, which should shift nothing, yet its vacuum step lies 0.26 ± 0.05 V from that of the stack with no layer, for an unknown cause. So the zero of these shifts is unsure by about that much, and those from the blank were mostly more negative than the measured ones.", "threshold_shift_of_all_cells_V": {"mean": -0.465, "standard_error": 0.071, "cells": 128, "mean_from_the_stack_with_no_layer": -0.201}, "r2SCAN": {"vacuum_step_hafnia_less_silica_eV": -1.545, "slab_gap_eV": 4.267, "highest_filled_state_shares": {"O": 0.94, "Si": 0.04, "Hf": 0.0, "Pm": 0.02, "Lu": 0.0}, "lowest_empty_state_shares": {"O": 0.5, "Si": 0.01, "Hf": 0.39, "Pm": 0.09, "Lu": 0.01}, "threshold_shift_V": 0.315, "largest_force_left_eV_per_angstrom": 1.084, "dopants": {"Lu": {"effective_coordination_number": 4.73, "oxygen_bond_angstrom": 2.167, "share_of_its_oxygens_on_Si": 0.5, "share_of_its_oxygens_on_Hf": 0.4}, "Pm": {"effective_coordination_number": 5.23, "oxygen_bond_angstrom": 2.368, "share_of_its_oxygens_on_Si": 0.54, "share_of_its_oxygens_on_Hf": 0.42}}, "Si_O_Si_bridges": 39, "oxygens_on_one_Si": 18, "O_O_bonds": 0}, "structure_from_the_learned_potentials": {"cell_angstrom": [10.5, 10.5, 29.0], "elements": "O Si O O Si Si O O O O O Si O Si O Si O O Si O O O O Si Si O Si O Si O Si O O O Si Si O O Si O O O Si O Si O Si Si Si O O O Si Si O O O Si O O O O O O O Si O O O O O O O O O Hf Hf O O O O O O O O Hf O O O O O O O Hf O O O O O O Hf Hf O O O O Hf O Hf Hf O O O Hf Hf O O O O Hf O O O Hf O Hf O O O Hf Hf Hf O Hf O Hf O Hf Hf Hf Hf O O Hf O O O O Pm O O O O Pm O O Pm Pm O Pm Pm Lu O Lu", "tags": "10000011001001100010110110111100101010111001000100110000111000100000101021221112222212211222121221111221111112211112122111212222222222111122111111111111111111111111", "positions_angstrom": [[8.34, 9.505, 9.482], [5.124, 1.172, 6.078], [5.323, 3.706, 8.416], [8.865, 1.651, 5.781], [7.66, 2.62, 6.3], [10.136, 1.412, 6.751], [7.625, 9.326, 17.016], [3.935, 0.358, 10.261], [8.237, 4.099, 6.047], [4.528, 6.225, 8.422], [2.863, 9.206, 13.677], [8.641, 9.618, 7.908], [7.549, 8.554, 5.056], [5.32, 0.644, 11.033], [1.532, 2.025, 9.817], [0.167, 6.698, 8.442], [8.772, 8.165, 7.206], [3.753, 8.69, 8.883], [2.897, 10.013, 9.29], [9.89, 0.076, 7.629], [10.345, 8.66, 12.244], [8.149, 3.194, 12.624], [0.75, 8.021, 7.646], [9.719, 7.427, 11.446], [3.772, 8.554, 14.795], [2.434, 0.303, 7.942], [7.224, 8.748, 10.361], [8.043, 7.861, 11.451], [2.04, 3.479, 10.488], [3.209, 4.262, 9.714], [5.025, 7.752, 8.466], [9.002, 6.321, 5.237], [6.143, 1.731, 10.127], [10.246, 2.674, 7.78], [9.088, 2.0, 12.047], [6.013, 2.256, 8.613], [2.918, 8.156, 16.169], [3.163, 4.462, 7.019], [0.036, 2.672, 9.435], [10.479, 2.038, 12.971], [6.272, 9.772, 11.206], [3.552, 1.296, 5.698], [1.809, 5.321, 6.716], [4.299, 6.956, 14.435], [9.44, 5.14, 6.266], [1.423, 5.681, 8.269], [2.34, 0.419, 6.332], [5.788, 6.201, 14.615], [8.935, 7.883, 5.597], [7.305, 10.165, 7.183], [1.679, 9.627, 10.233], [8.463, 0.586, 12.52], [4.047, 4.688, 8.41], [1.264, 8.144, 6.097], [5.156, 1.198, 7.716], [0.493, 4.634, 5.996], [6.254, 7.817, 9.504], [9.203, 9.01, 16.556], [9.397, 2.03, 10.415], [9.471, 5.82, 7.743], [0.996, 1.225, 5.926], [10.416, 8.448, 5.193], [8.074, 4.478, 16.76], [2.024, 6.709, 5.85], [6.22, 2.295, 5.588], [6.49, 9.203, 6.135], [7.465, 2.416, 7.904], [5.609, 8.139, 6.99], [10.203, 7.166, 9.91], [2.268, 9.375, 5.809], [0.507, 4.097, 10.149], [5.518, 10.246, 5.4], [4.414, 5.096, 23.894], [5.853, 3.456, 18.306], [6.898, 10.345, 22.126], [8.373, 3.345, 23.513], [9.702, 6.943, 19.848], [5.524, 8.54, 20.39], [1.326, 5.637, 15.811], [1.648, 3.342, 22.127], [4.416, 8.594, 23.89], [6.895, 3.346, 22.131], [9.62, 3.354, 21.926], [4.416, 1.595, 23.891], [5.372, 1.576, 20.372], [5.783, 5.096, 22.421], [4.373, 10.347, 21.934], [7.028, 1.375, 15.083], [8.427, 8.614, 19.763], [1.648, 6.842, 22.13], [1.974, 1.59, 23.941], [9.668, 1.597, 23.879], [2.949, 4.007, 17.472], [0.535, 5.092, 22.412], [1.147, 2.153, 15.732], [7.228, 8.596, 23.942], [1.973, 5.09, 23.942], [2.486, 10.47, 17.875], [3.134, 4.98, 20.099], [5.373, 10.234, 18.383], [1.656, 5.074, 18.754], [0.538, 8.591, 22.41], [4.37, 6.847, 21.935], [3.142, 8.636, 19.571], [0.467, 8.594, 20.239], [9.352, 9.935, 15.221], [6.717, 8.759, 18.801], [3.029, 6.554, 18.11], [4.526, 3.369, 19.804], [0.538, 1.591, 22.409], [7.229, 1.594, 23.941], [10.339, 9.432, 17.712], [5.187, 9.336, 15.055], [6.647, 5.189, 17.915], [1.921, 8.513, 17.964], [1.974, 8.593, 23.941], [0.507, 6.759, 18.234], [6.897, 6.845, 22.131], [1.651, 10.343, 22.124], [3.965, 0.118, 19.731], [4.201, 1.636, 16.011], [5.658, 5.209, 20.211], [9.667, 5.098, 23.887], [9.803, 10.334, 19.722], [9.668, 8.594, 23.882], [8.374, 6.843, 23.514], [4.368, 3.35, 21.936], [9.621, 6.846, 21.925], [7.226, 5.095, 23.944], [3.119, 3.341, 23.52], [8.374, 10.344, 23.511], [5.785, 1.594, 22.419], [9.624, 10.346, 21.925], [3.12, 10.341, 23.517], [3.167, 1.965, 19.17], [3.273, 5.65, 16.12], [0.268, 1.506, 20.253], [4.302, 6.811, 19.828], [3.12, 6.841, 23.52], [5.786, 8.596, 22.419], [2.594, 1.943, 17.063], [8.492, 1.024, 18.904], [0.284, 5.166, 20.307], [9.849, 5.483, 16.568], [3.441, 4.226, 14.753], [5.779, 7.082, 18.318], [9.764, 6.054, 12.274], [5.064, 1.143, 12.514], [1.384, 10.293, 12.285], [7.102, 7.076, 14.304], [9.293, 7.414, 16.273], [8.32, 5.769, 19.0], [9.647, 4.468, 14.781], [9.293, 1.904, 15.2], [2.482, 3.335, 12.009], [5.517, 5.623, 16.148], [1.326, 3.983, 13.862], [7.522, 9.432, 13.639], [0.111, 4.024, 17.872], [5.235, 2.767, 14.034], [9.135, 3.153, 19.55], [8.251, 5.178, 13.352], [6.044, 4.93, 13.638], [5.806, 0.323, 16.393]]}, "structure_after_r2SCAN": {"cell_angstrom": [10.5, 10.5, 29.0], "elements": "O Si O O Si Si O O O O O Si O Si O Si O O Si O O O O Si Si O Si O Si O Si O O O Si Si O O Si O O O Si O Si O Si Si Si O O O Si Si O O O Si O O O O O O O Si O O O O O O O O O Hf Hf O O O O O O O O Hf O O O O O O O Hf O O O O O O Hf Hf O O O O Hf O Hf Hf O O O Hf Hf O O O O Hf O O O Hf O Hf O O O Hf Hf Hf O Hf O Hf O Hf Hf Hf Hf O O Hf O O O O Pm O O O O Pm O O Pm Pm O Pm Pm Lu O Lu", "tags": "10000011001001100010110110111100101010111001000100110000111000100000101021221112222212211222121221111221111112211112122111212222222222111122111111111111111111111111", "positions_angstrom": [[8.343, 9.514, 9.481], [5.124, 1.172, 6.078], [5.323, 3.706, 8.416], [8.865, 1.651, 5.781], [7.66, 2.62, 6.3], [10.136, 1.412, 6.751], [7.29, 9.714, 16.555], [3.941, 0.42, 10.205], [8.237, 4.099, 6.047], [4.528, 6.225, 8.422], [2.564, 9.805, 13.449], [8.641, 9.618, 7.908], [7.549, 8.554, 5.056], [5.308, 0.668, 11.004], [1.462, 2.007, 9.779], [0.167, 6.698, 8.442], [8.772, 8.165, 7.206], [3.753, 8.69, 8.883], [2.893, 10.02, 9.298], [9.89, 0.076, 7.629], [10.355, 8.61, 12.223], [7.971, 3.386, 12.421], [0.75, 8.021, 7.646], [9.667, 7.407, 11.462], [3.456, 8.962, 14.437], [2.434, 0.303, 7.942], [7.226, 8.731, 10.335], [8.024, 7.862, 11.43], [2.055, 3.407, 10.477], [3.217, 4.211, 9.715], [5.025, 7.752, 8.466], [9.002, 6.321, 5.237], [6.16, 1.752, 10.125], [10.246, 2.674, 7.78], [8.862, 2.184, 11.798], [6.013, 2.256, 8.613], [2.571, 8.494, 15.77], [3.163, 4.462, 7.019], [0.007, 2.737, 9.404], [10.302, 2.246, 12.643], [6.225, 9.761, 11.128], [3.552, 1.296, 5.698], [1.809, 5.321, 6.716], [3.868, 7.395, 13.897], [9.44, 5.14, 6.266], [1.423, 5.681, 8.269], [2.34, 0.419, 6.332], [5.311, 6.562, 14.116], [8.935, 7.883, 5.597], [7.305, 10.165, 7.183], [1.659, 9.671, 10.218], [8.312, 0.769, 12.328], [4.047, 4.688, 8.41], [1.264, 8.144, 6.097], [5.156, 1.198, 7.716], [0.493, 4.634, 5.996], [6.274, 7.788, 9.476], [8.878, 9.352, 16.141], [9.239, 2.165, 10.201], [9.471, 5.82, 7.743], [0.996, 1.225, 5.926], [10.416, 8.448, 5.193], [7.543, 5.404, 15.799], [2.024, 6.709, 5.85], [6.22, 2.295, 5.588], [6.49, 9.203, 6.135], [7.465, 2.416, 7.904], [5.609, 8.139, 6.99], [10.184, 7.115, 9.924], [2.268, 9.375, 5.809], [0.54, 4.104, 10.204], [5.518, 10.246, 5.4], [4.044, 5.467, 23.431], [5.571, 3.928, 17.766], [6.528, 10.716, 21.663], [8.003, 3.717, 23.05], [9.34, 7.292, 19.361], [5.182, 8.913, 19.925], [0.852, 6.01, 15.328], [1.278, 3.713, 21.664], [4.046, 8.965, 23.428], [6.525, 3.718, 21.668], [9.251, 3.725, 21.463], [4.046, 1.966, 23.428], [5.052, 1.964, 19.902], [5.413, 5.467, 21.958], [4.004, 10.718, 21.471], [6.699, 1.927, 14.823], [8.061, 8.94, 19.275], [1.278, 7.213, 21.667], [1.604, 1.961, 23.478], [9.298, 1.968, 23.416], [2.522, 4.383, 16.982], [0.165, 5.464, 21.95], [0.796, 2.464, 15.302], [6.858, 8.968, 23.479], [1.603, 5.461, 23.48], [2.144, 10.84, 17.485], [2.813, 5.319, 19.646], [5.023, 10.646, 17.95], [1.317, 5.398, 18.34], [0.168, 8.962, 21.947], [4.0, 7.219, 21.472], [2.798, 9.0, 19.151], [0.093, 8.928, 19.766], [9.03, 10.224, 14.788], [6.348, 9.165, 18.328], [2.662, 6.91, 17.691], [4.264, 3.748, 19.322], [0.168, 1.963, 21.946], [6.859, 1.966, 23.478], [9.989, 9.83, 17.298], [4.896, 9.671, 14.783], [6.314, 5.658, 17.256], [1.571, 8.866, 17.571], [1.604, 8.964, 23.478], [0.175, 7.089, 17.808], [6.527, 7.216, 21.668], [1.281, 10.714, 21.661], [3.599, 0.502, 19.268], [3.804, 2.079, 15.518], [5.315, 5.583, 19.803], [9.297, 5.469, 23.424], [9.432, 10.708, 19.265], [9.298, 8.965, 23.419], [8.004, 7.215, 23.051], [3.998, 3.722, 21.473], [9.251, 7.217, 21.462], [6.856, 5.466, 23.481], [2.749, 3.712, 23.057], [8.004, 10.715, 23.048], [5.416, 1.966, 21.956], [9.254, 10.717, 21.462], [2.751, 10.712, 23.054], [2.854, 2.38, 18.717], [2.806, 6.061, 15.645], [-0.079, 1.876, 19.784], [3.97, 7.165, 19.369], [2.75, 7.212, 23.057], [5.416, 8.967, 21.956], [2.209, 2.309, 16.616], [8.095, 1.404, 18.542], [-0.104, 5.522, 19.866], [9.482, 5.805, 16.194], [2.992, 4.66, 14.279], [5.477, 7.445, 17.874], [9.646, 6.029, 12.319], [5.155, 1.154, 12.497], [0.962, 10.463, 12.096], [6.617, 7.444, 13.808], [9.005, 7.779, 15.878], [8.088, 6.034, 18.276], [9.349, 4.431, 14.657], [8.964, 2.09, 14.681], [2.486, 3.206, 12.001], [4.988, 6.098, 15.676], [0.873, 4.232, 13.534], [7.04, 9.735, 13.469], [-0.27, 4.324, 17.5], [4.65, 3.094, 13.554], [8.857, 3.498, 19.133], [7.874, 5.33, 13.343], [5.615, 5.191, 13.287], [5.436, 0.852, 15.997]]}, "notes_on_the_results": {"known_limit": "Where our DFT code holds a lanthanide's 4f shell in the core, it uses pslibrary's PAW files with an added f projector. That projector was set by agreement with VASP, so a repeat in VASP isn't wholly independent. "}, "run_times": ["melt and quench of 2 cells with the learned potential PET-MAD, 64 runs (164 atoms): 3,929 to 6,379 s each on 4 vCPUs (AMD EPYC).", "r²SCAN relaxation in our DFT code, 128 runs (164 atoms): 197 to 1,053 s each on 16 vCPUs (AMD EPYC, Intel Xeon).", "HSE06 single point in our DFT code, 4 runs (164 atoms): 778 to 956 s each on 16 vCPUs (AMD EPYC, Intel Xeon)."]}